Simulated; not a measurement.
{"material": "amorphous SiO₂/largely crystalline HfO₂ with an oxide layer of 75% Yb and 25% Be", "family": "dipole layers between amorphous silica and largely crystalline hafnia", "design": {"dopant": "Be", "codopant": "Yb", "share": 75}, "added_cations_1e14_per_cm2": {"Be": 1.81, "Yb": 5.44}, "method": "Learned potentials made this structure. NEP89 quenched the two films, and PET-MAD relaxed them, and then, with every mass set to 25 u, melted the middle of the stack at 5000 K, held it at 3200 K for 4.5 ps, cooled it to 1400 K in 9 ps and then to 100 K, and relaxed it. r²SCAN in VASP at 420 eV (PAW, Γ point, dipole correction) then relaxed it for up to 12 steps, towards 0.12 eV/Å. Atoms tagged 0 stayed where the potentials put them, and those tagged 2 moved as one body. A threshold shift is the vacuum step of a blank, which is the same stack with a layer of HfO₂, less this stack's. The learned potential is poor for open 4f shells, so it melted Lu in place of Yb, and only the DFT relaxation tells the two apart. There Yb is trivalent, with its 4f electrons held in the core, so their levels are left out of the gap. Our DFT code has no PAW file of Eu, Gd or Yb with 4f in the core, so VASP calculated these cells. The undoped ones are our DFT code's.", "check_against_measurements": "This method missed its check: for six elements, differences between mean shifts were 0.32 V off, where 0.25 was allowed and predicting no change gives 0.44. That supports a large change's direction, and not its size. The other quantities are unchecked. No measured shift was compared for Be. No measured shift was compared for Yb.", "limits": "There is no silicon channel, gate metal or fixed charge, and the layer was put at the interface by hand. The potentials have no explicit long-range electrostatics. PET-MAD's energies favour large dipoles more than r²SCAN's do, so it probably exaggerates differences between layers. The slab's free faces can set its gap. The melt's height is fixed by an assumed volume for each oxide, which the added thickness mostly repeats.", "note": "This is one small glass. Its step scatters from glass to glass by 0.6 to 1.2 V, depending on the layer, so only the mean of many is a prediction. A state's shares are of its weight inside VASP's PAW spheres, and another division would give other shares.", "zero_of_the_shifts": "The blank only adds HfO₂ to HfO₂, which should shift nothing, yet its vacuum step lies 0.26 ± 0.05 V from that of the stack with no layer, for an unknown cause. So the zero of these shifts is unsure by about that much, and those from the blank were mostly more negative than the measured ones.", "threshold_shift_of_all_cells_V": {"mean": -0.31, "standard_error": 0.082, "cells": 125, "mean_from_the_stack_with_no_layer": -0.051}, "r2SCAN": {"vacuum_step_hafnia_less_silica_eV": 0.647, "slab_gap_eV": 3.249, "highest_filled_state_shares": {"O": 0.9, "Si": 0.0, "Hf": 0.1, "Be": 0.0, "Yb": 0.0}, "lowest_empty_state_shares": {"O": 0.54, "Si": 0.28, "Hf": 0.03, "Be": 0.0, "Yb": 0.15}, "threshold_shift_V": -2.062, "largest_force_left_eV_per_angstrom": 0.737, "dopants": {"Be": {"effective_coordination_number": 2.98, "oxygen_bond_angstrom": 1.548, "share_of_its_oxygens_on_Si": 0.5, "share_of_its_oxygens_on_Hf": 0.5}, "Yb": {"effective_coordination_number": 4.49, "oxygen_bond_angstrom": 2.148, "share_of_its_oxygens_on_Si": 0.36, "share_of_its_oxygens_on_Hf": 0.76}}, "Si_O_Si_bridges": 41, "oxygens_on_one_Si": 14, "O_O_bonds": 0}, "structure_from_the_learned_potentials": {"cell_angstrom": [10.5, 10.5, 29.0], "elements": "O O O O O Si Si O Si Si Si O Si Si O O O Si O Si Si O O Si Si Si O O O O O Si O O O O O O O O Si O O O Si O O O O O O O O Si O O O Si Si O Si Si Si O Si O Si O O O O O Hf O O O Hf O Hf O O O O O O O Hf O O O Hf Hf O O O O Hf O O O O O O Hf Hf O Hf O Hf O O Hf O O Hf Hf O O Hf O Hf O Hf O Hf O Hf O O Hf O Hf O O Hf O O O O O O O Hf Hf Be O Yb O Yb Yb Yb O O O O O Yb Be O O O Yb O", "tags": "1010110000001111001011010011000100110011101000010101110010110100101101102112222212121122122122212121111111122221112221122112111222121212212112111111111111111111111", "positions_angstrom": [[9.479, 7.504, 10.576], [6.463, 9.793, 5.456], [4.041, 7.801, 14.616], [7.145, 3.904, 5.837], [6.944, 4.145, 13.048], [9.236, 0.869, 9.134], [5.062, 9.721, 6.294], [4.737, 3.018, 6.38], [2.286, 0.317, 6.374], [1.471, 7.931, 7.642], [6.609, 5.971, 8.729], [3.157, 4.156, 8.11], [2.324, 5.653, 12.333], [8.608, 6.169, 10.948], [1.109, 8.215, 9.208], [6.394, 4.271, 18.303], [5.326, 6.929, 8.354], [5.747, 4.28, 6.572], [2.054, 7.256, 12.521], [3.699, 2.698, 7.57], [0.061, 8.695, 10.33], [5.289, 3.235, 11.046], [3.79, 0.089, 5.738], [6.245, 2.858, 12.364], [8.681, 3.822, 6.405], [6.807, 9.943, 8.723], [9.661, 10.093, 10.078], [3.691, 8.806, 11.173], [4.597, 8.189, 6.184], [6.177, 4.528, 8.122], [0.676, 4.201, 8.749], [4.207, 2.256, 10.344], [8.748, 3.639, 8.024], [8.982, 10.395, 5.517], [8.529, 6.026, 12.553], [7.083, 6.131, 10.289], [1.889, 9.407, 7.085], [8.011, 6.479, 8.008], [9.708, 2.201, 9.978], [7.626, 0.82, 9.06], [2.201, 4.211, 9.491], [4.516, 2.015, 8.788], [9.738, 5.074, 15.478], [9.978, 0.842, 7.733], [9.97, 1.032, 6.117], [5.452, 10.163, 7.833], [8.366, 7.775, 5.694], [2.667, 2.863, 10.335], [2.732, 6.909, 7.39], [0.95, 9.279, 11.55], [0.962, 0.732, 5.509], [2.665, 9.897, 13.376], [4.257, 0.784, 11.029], [2.4, 8.81, 12.204], [9.45, 2.54, 5.758], [2.49, 1.681, 7.247], [3.736, 5.456, 13.228], [7.912, 9.303, 6.035], [4.975, 9.818, 11.206], [6.188, 9.425, 10.149], [9.066, 6.73, 6.749], [4.683, 6.385, 14.279], [4.341, 6.862, 7.045], [4.889, 5.607, 6.14], [6.164, 0.696, 16.288], [9.337, 5.275, 6.067], [9.729, 3.727, 9.3], [9.706, 1.956, 13.898], [0.046, 7.358, 7.079], [2.385, 5.365, 10.654], [9.3, 4.773, 10.443], [7.828, 9.237, 7.669], [9.494, 9.334, 22.004], [9.584, 7.373, 17.865], [1.524, 5.908, 19.153], [0.106, 0.584, 21.725], [6.825, 7.584, 23.095], [5.674, 2.334, 23.534], [4.234, 2.332, 22.015], [2.866, 9.326, 23.477], [1.578, 2.534, 19.688], [0.421, 5.834, 23.54], [0.184, 9.311, 15.893], [5.674, 5.837, 23.534], [4.752, 5.466, 15.644], [9.228, 2.235, 19.898], [6.826, 4.085, 23.1], [2.864, 5.829, 23.488], [3.631, 9.38, 19.857], [0.107, 4.082, 21.728], [9.491, 2.334, 22.007], [0.041, 5.552, 17.216], [2.828, 0.582, 21.529], [5.354, 4.082, 21.718], [2.865, 2.324, 23.493], [0.947, 0.236, 18.876], [9.492, 5.834, 22.003], [4.083, 2.366, 19.857], [0.422, 2.331, 23.544], [6.776, 6.948, 17.99], [6.78, 2.198, 19.561], [3.916, 4.088, 17.704], [9.365, 4.032, 17.947], [5.3, 2.502, 18.198], [9.615, 0.426, 15.436], [0.692, 1.424, 16.258], [7.746, 0.395, 19.365], [5.355, 7.58, 21.709], [4.237, 5.83, 22.014], [2.831, 7.57, 21.529], [8.113, 2.338, 23.472], [8.062, 7.6, 19.347], [5.791, 2.251, 16.19], [1.683, 8.409, 17.999], [1.574, 7.579, 23.114], [1.572, 4.079, 23.12], [8.082, 4.084, 21.515], [8.718, 9.797, 13.589], [5.204, 5.871, 17.738], [8.081, 0.588, 21.515], [6.822, 0.585, 23.098], [8.82, 5.779, 19.945], [10.412, 9.277, 17.974], [8.113, 9.335, 23.465], [2.566, 4.19, 19.298], [9.074, 0.445, 17.592], [2.747, 0.722, 19.416], [2.829, 4.072, 21.536], [0.423, 9.332, 23.541], [4.238, 9.33, 22.006], [6.859, 9.203, 19.654], [1.574, 0.58, 23.116], [4.158, 5.84, 19.729], [0.11, 7.585, 21.72], [8.058, 3.912, 19.43], [5.674, 9.334, 23.528], [8.114, 5.838, 23.467], [7.508, 0.104, 15.594], [8.084, 7.582, 21.513], [9.36, 9.289, 19.783], [6.218, 6.742, 13.74], [5.352, 0.584, 21.713], [4.005, 0.809, 14.031], [2.893, 7.521, 19.33], [2.238, 1.512, 16.366], [2.913, 2.095, 15.064], [0.096, 2.219, 18.217], [3.254, 1.271, 17.531], [2.424, 8.024, 16.018], [9.731, 4.231, 13.688], [9.096, 0.813, 12.274], [1.706, 6.108, 15.995], [5.573, 9.87, 12.701], [1.166, 4.749, 12.979], [3.89, 7.385, 17.558], [7.384, 1.812, 11.929], [2.858, 4.258, 15.808], [7.108, 5.64, 13.117], [5.091, 10.301, 15.38], [5.158, 2.175, 13.345], [1.419, 3.911, 17.417], [6.772, 9.064, 14.172], [6.124, 0.484, 17.888]]}, "structure_after_r2SCAN": {"cell_angstrom": [10.5, 10.5, 29.0], "elements": "O O O O O Si Si O Si Si Si O Si Si O O O Si O Si Si O O Si Si Si O O O O O Si O O O O O O O O Si O O O Si O O O O O O O O Si O O O Si Si O Si Si Si O Si O Si O O O O O Hf O O O Hf O Hf O O O O O O O Hf O O O Hf Hf O O O O Hf O O O O O O Hf Hf O Hf O Hf O O Hf O O Hf Hf O O Hf O Hf O Hf O Hf O Hf O O Hf O Hf O O Hf O O O O O O O Hf Hf Be O Yb O Yb Yb Yb O O O O O Yb Be O O O Yb O", "tags": "1010110000001111001011010011000100110011101000010101110010110100101101102112222212121122122122212121111111122221112221122112111222121212212112111111111111111111111", "positions_angstrom": [[9.47, 7.46, 10.609], [6.463, 9.793, 5.456], [3.785, 7.328, 14.503], [7.145, 3.904, 5.837], [7.073, 3.836, 12.97], [9.259, 0.849, 9.146], [5.062, 9.721, 6.294], [4.737, 3.018, 6.38], [2.286, 0.317, 6.374], [1.471, 7.931, 7.642], [6.609, 5.971, 8.729], [3.157, 4.156, 8.11], [2.146, 5.472, 12.261], [8.573, 6.135, 10.971], [1.104, 8.178, 9.203], [6.188, 3.658, 17.99], [5.326, 6.929, 8.354], [5.747, 4.28, 6.572], [1.942, 7.085, 12.473], [3.699, 2.698, 7.57], [0.074, 8.628, 10.351], [5.25, 3.102, 11.058], [3.79, 0.089, 5.738], [6.22, 2.602, 12.314], [8.681, 3.822, 6.405], [6.807, 9.943, 8.723], [9.691, 10.036, 10.043], [3.657, 8.632, 11.13], [4.597, 8.189, 6.184], [6.177, 4.528, 8.122], [0.676, 4.201, 8.749], [4.158, 2.149, 10.343], [8.748, 3.639, 8.024], [8.982, 10.395, 5.517], [8.39, 5.956, 12.551], [7.064, 6.12, 10.28], [1.889, 9.407, 7.085], [8.011, 6.479, 8.008], [9.728, 2.19, 9.961], [7.648, 0.797, 9.072], [2.187, 4.15, 9.47], [4.516, 2.015, 8.788], [9.524, 4.632, 15.331], [9.978, 0.842, 7.733], [9.97, 1.032, 6.117], [5.452, 10.163, 7.833], [8.366, 7.775, 5.694], [2.624, 2.78, 10.29], [2.732, 6.909, 7.39], [0.967, 9.198, 11.563], [0.962, 0.732, 5.509], [2.736, 9.686, 13.4], [4.199, 0.63, 10.9], [2.403, 8.635, 12.222], [9.45, 2.54, 5.758], [2.49, 1.681, 7.247], [3.54, 5.101, 13.086], [7.912, 9.303, 6.035], [4.919, 9.684, 11.148], [6.18, 9.342, 10.102], [9.066, 6.73, 6.749], [4.488, 5.957, 14.173], [4.341, 6.862, 7.045], [4.889, 5.607, 6.14], [6.006, -0.011, 16.151], [9.337, 5.275, 6.067], [9.731, 3.716, 9.302], [9.519, 1.581, 13.814], [0.046, 7.358, 7.079], [2.324, 5.305, 10.596], [9.267, 4.753, 10.432], [7.828, 9.237, 7.669], [9.244, 8.768, 21.77], [9.347, 6.851, 17.666], [1.303, 5.344, 18.938], [-0.143, 0.018, 21.49], [6.576, 7.018, 22.861], [5.424, 1.768, 23.3], [3.985, 1.766, 21.781], [2.616, 8.76, 23.243], [1.386, 1.967, 19.464], [0.172, 5.268, 23.306], [0.012, 8.806, 15.729], [5.425, 5.271, 23.3], [4.576, 4.968, 15.478], [8.986, 1.689, 19.669], [6.576, 3.519, 22.866], [2.615, 5.263, 23.254], [3.406, 8.818, 19.632], [-0.142, 3.516, 21.494], [9.241, 1.768, 21.773], [-0.18, 5.038, 17.099], [2.579, 0.016, 21.295], [5.104, 3.516, 21.484], [2.616, 1.759, 23.259], [0.739, -0.302, 18.66], [9.243, 5.268, 21.769], [3.879, 1.794, 19.612], [0.172, 1.766, 23.31], [6.54, 6.346, 17.865], [6.548, 1.659, 19.341], [3.704, 3.524, 17.498], [9.147, 3.492, 17.74], [5.068, 1.931, 17.98], [9.468, -0.075, 15.297], [0.521, 0.916, 16.071], [7.547, -0.131, 19.19], [5.106, 7.014, 21.475], [3.987, 5.264, 21.78], [2.582, 7.004, 21.294], [7.863, 1.772, 23.238], [7.847, 7.049, 19.154], [5.414, 1.473, 15.866], [1.434, 7.845, 17.862], [1.324, 7.014, 22.88], [1.323, 3.513, 22.886], [7.832, 3.518, 21.281], [8.623, 9.384, 13.434], [4.968, 5.303, 17.575], [7.832, 0.022, 21.281], [6.573, 0.019, 22.864], [8.607, 5.214, 19.715], [10.19, 8.743, 17.807], [7.863, 8.769, 23.231], [2.343, 3.634, 19.092], [8.901, -0.07, 17.401], [2.53, 0.153, 19.198], [2.58, 3.506, 21.302], [0.173, 8.766, 23.307], [3.989, 8.764, 21.772], [6.673, 8.663, 19.413], [1.325, 0.014, 22.882], [3.928, 5.257, 19.522], [-0.14, 7.019, 21.486], [7.819, 3.362, 19.198], [5.424, 8.768, 23.294], [7.864, 5.272, 23.233], [7.382, -0.462, 15.448], [7.834, 7.016, 21.278], [9.145, 8.747, 19.579], [6.01, 6.338, 13.622], [5.102, 0.018, 21.479], [4.06, 0.61, 14.168], [2.668, 6.955, 19.127], [2.042, 1.074, 16.184], [2.704, 1.787, 14.939], [-0.114, 1.691, 18.02], [3.058, 0.669, 17.306], [2.185, 7.576, 15.88], [9.527, 3.83, 13.547], [8.963, 0.455, 12.209], [1.45, 5.656, 15.864], [5.55, 9.677, 12.622], [0.936, 4.562, 12.795], [3.658, 6.798, 17.367], [7.289, 1.521, 11.807], [2.599, 3.853, 15.654], [7.034, 5.355, 13.058], [5.001, 9.58, 15.233], [5.103, 1.948, 13.271], [1.199, 3.39, 17.22], [6.668, 8.595, 13.967], [5.951, -0.048, 17.737]]}, "run_times": ["melt and quench of 2 cells with the learned potential PET-MAD, 64 runs (163 atoms): 3,358 to 9,322 s each on 4 vCPUs (AMD EPYC).", "r²SCAN relaxation in VASP, 128 runs (163 atoms): 1,114 to 22,033 s each on 16 vCPUs (AMD EPYC, Intel Xeon).", "HSE06 single point in VASP, 4 runs (163 atoms): 1,211 to 2,397 s each on 16 vCPUs (AMD EPYC, Intel Xeon)."]}